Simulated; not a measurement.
{"material": "amorphous Zr₀.₆Ta₀.₄O₂.₂ on GaP", "family": "amorphous insulators on silicon, germanium and other cubic channels", "design": {"channel": "GaP", "host": "Zr", "guest": "Ta", "share": 0.4, "nitrogen": 0}, "what": "one periodic stack of amorphous Zr₀.₆Ta₀.₄O₂.₂ and GaP(001), with two interfaces", "formula": "Ga48Ta14Zr21O89P40", "method": "A stack is periodic, with two abrupt interfaces on GaP(001), and has no native oxide, interlayer, hydrogen or fixed charge. Both of the channel's faces end in Ga. The insulator has just enough extra anions to take the electrons of the faces' cut bonds. The insulator was melted and quenched between the faces by the learned potential PET-MAD, with every mass set to 25 u, under restraints that keep the channel whole, its back bonds free of anions, the anions apart and the film unpolarised. Then r²SCAN relaxed it for up to about eight steps at one k-point, with the channel's inner planes held, and lined up the two sides by the potentials at their atoms. The insulator's edges are medians over 6 cells of the glass alone, which PET-MAD quenched and r²SCAN relaxed. They are from PBE0 with 1/ε∞ of exact exchange, in one snapshot of PET-MAD's zero-point and 300 K vibrations. The channel's edges are HSE06's at r²SCAN's lattice, with the valence edge raised as spin–orbit coupling raises r²SCAN's. The code is our DFT code, but for the channel's lattice and spin–orbit shift and the glass's ε∞, which are VASP's.", "check_against_measurements": {"summary": "This method failed its check, against internal photoemission from one group on 12 channels and photoemission from seven groups on silicon. Between channels, a change in the insulator's conduction edge over the channel's valence edge was 0.68 eV off (root mean square), where 0.5 was allowed and predicting no change gives 0.70. A change of insulator was 0.69 eV off for electrons, against 0.64, and 0.87 for holes, against 0.92. Without silica, both were about twice as far off as predicting no change. Against internal photoemission, the conduction edges of insulators other than silica lay 0.5 eV too low on silicon, on average, and 0.5 eV too high on germanium. Barriers for holes were 0.7 eV too high on average, and Al₂O₃'s and HfO₂'s on silicon 0.9 to 2.3 eV too high. Nine of the alloy channels weren't compared, SiGe among them. The channel's gap, which the barrier for electrons subtracts, is unchecked, as are the density, the permittivity and the bonds.", "properties": {}}, "caveats": ["The potential feels no long-range field, and it sets where the ions near the interface end up, and so the interface's dipole. Melting eight pairs again in r²SCAN moved their mean barriers by up to 0.7 eV, and the standard errors leave that out.", "A stack has a gap if r²SCAN gives it over 0.3 eV at its one k-point. The others are averaged in, and the mean is unsound if they are the majority.", "By our own rule, a cell is partly crystallised if its cations' strongest Bragg peak is over half a perfect crystal's. Glassy ones have 0.15 to 0.4 of it, and some lie between.", "The hybrid's gaps of these glasses can miss those of real films by about 2 eV either way. Silica's is 9.9 eV against a measured 8.9 (Afanas'ev and Stesmans, 2000)."], "this_stack": {"electron_barrier_ev": 0.57, "hole_barrier_ev": 2.68, "r2scan_gap_at_one_k_point_ev": 2.057}, "mean_of_all_stacks": {"electron_barrier_ev": 0.908, "hole_barrier_ev": 2.342, "percent_with_a_gap": 100.0}, "partly_crystallised": false, "strongest_bragg_peak_of_the_cations": 0.199, "mean_atom_of_the_channel_faces": {"bonds_to_insulator_anions": 2.0, "bonds_to_insulator_cations": 0.062, "bonds_along_the_face": 0.0, "share_with_under_four_bonds": 0.0}, "largest_force_left_ev_angstrom": 0.085, "quench_ps": 13.8, "structure_from_learned_potential": {"lattice_angstrom": [[10.9, 0.0, 0.0], [0.0, 10.9, 0.0], [0.0, 0.0, 32.169]], "sites_fractional": [["Ga", 0.9752, 0.9999, 0.4265], ["Ga", 0.2817, 0.2508, 0.4266], ["Ga", 0.0154, 0.5219, 0.427], ["Ga", 0.2207, 0.7481, 0.4278], ["Ga", 0.5082, 0.0022, 0.4158], ["Ga", 0.7062, 0.2311, 0.4191], ["Ga", 0.4728, 0.4726, 0.4215], ["Ga", 0.7808, 0.7622, 0.4317], ["P", 0.1292, 0.3718, 0.3883], ["P", 0.3765, 0.1243, 0.3764], ["P", 0.1155, 0.8839, 0.3835], ["P", 0.3632, 0.629, 0.3865], ["P", 0.6151, 0.3761, 0.3763], ["P", 0.8655, 0.1302, 0.3825], ["P", 0.6347, 0.8615, 0.3838], ["P", 0.8808, 0.6308, 0.3824], ["Ga", 0.0006, 0.2539, 0.3419], ["Ga", 0.2468, 0.9987, 0.339], ["Ga", 0.0005, 0.7538, 0.339], ["Ga", 0.2463, 0.4986, 0.3417], ["Ga", 0.498, 0.2479, 0.3355], ["Ga", 0.7489, 0.9962, 0.3399], ["Ga", 0.498, 0.7465, 0.3418], ["Ga", 0.7524, 0.5028, 0.3396], ["P", 0.125, 0.125, 0.2965], ["P", 0.375, 0.375, 0.2965], ["P", 0.125, 0.625, 0.2965], ["P", 0.375, 0.875, 0.2965], ["P", 0.625, 0.125, 0.2965], ["P", 0.875, 0.375, 0.2965], ["P", 0.625, 0.625, 0.2965], ["P", 0.875, 0.875, 0.2965], ["Ga", 0.0, 0.0, 0.2541], ["Ga", 0.25, 0.25, 0.2541], ["Ga", 0.0, 0.5, 0.2541], ["Ga", 0.25, 0.75, 0.2541], ["Ga", 0.5, 0.0, 0.2541], ["Ga", 0.75, 0.25, 0.2541], ["Ga", 0.5, 0.5, 0.2541], ["Ga", 0.75, 0.75, 0.2541], ["P", 0.125, 0.375, 0.2118], ["P", 0.375, 0.125, 0.2118], ["P", 0.125, 0.875, 0.2118], ["P", 0.375, 0.625, 0.2118], ["P", 0.625, 0.375, 0.2118], ["P", 0.875, 0.125, 0.2118], ["P", 0.625, 0.875, 0.2118], ["P", 0.875, 0.625, 0.2118], ["Ga", 0.0, 0.25, 0.1694], ["Ga", 0.25, 0.0, 0.1694], ["Ga", 0.0, 0.75, 0.1694], ["Ga", 0.25, 0.5, 0.1694], ["Ga", 0.5, 0.25, 0.1694], ["Ga", 0.75, 0.0, 0.1694], ["Ga", 0.5, 0.75, 0.1694], ["Ga", 0.75, 0.5, 0.1694], ["P", 0.125, 0.125, 0.1271], ["P", 0.375, 0.375, 0.1271], ["P", 0.125, 0.625, 0.1271], ["P", 0.375, 0.875, 0.1271], ["P", 0.625, 0.125, 0.1271], ["P", 0.875, 0.375, 0.1271], ["P", 0.625, 0.625, 0.1271], ["P", 0.875, 0.875, 0.1271], ["Ga", 0.9964, 0.0018, 0.0833], ["Ga", 0.2496, 0.2538, 0.0846], ["Ga", 0.9987, 0.4972, 0.0809], ["Ga", 0.2538, 0.7448, 0.0854], ["Ga", 0.502, 0.9986, 0.0874], ["Ga", 0.7593, 0.2481, 0.084], ["Ga", 0.5003, 0.5019, 0.0833], ["Ga", 0.7497, 0.7516, 0.0843], ["P", 0.1407, 0.3793, 0.0374], ["P", 0.3765, 0.1203, 0.0478], ["P", 0.1284, 0.8702, 0.0451], ["P", 0.3766, 0.6292, 0.0383], ["P", 0.6326, 0.3756, 0.0438], ["P", 0.8877, 0.1357, 0.0371], ["P", 0.6268, 0.8853, 0.0424], ["P", 0.8633, 0.6268, 0.0394], ["Ga", 0.0628, 0.2275, 0.9932], ["Ga", 0.2524, 0.0, 0.0053], ["Ga", 0.0228, 0.7335, 0.0046], ["Ga", 0.2532, 0.5162, 0.9895], ["Ga", 0.5055, 0.2395, 0.0089], ["Ga", 0.731, 0.0326, 0.0018], ["Ga", 0.4772, 0.7882, 0.0024], ["Ga", 0.7292, 0.5014, 0.9942], ["O", 0.2765, 0.0906, 0.7129], ["O", 0.1897, 0.6897, 0.6388], ["O", 0.0461, 0.1151, 0.7459], ["O", 0.4517, 0.0719, 0.516], ["Ta", 0.0, 0.1992, 0.8922], ["Zr", 0.7159, 0.6005, 0.6562], ["O", 0.925, 0.0641, 0.5756], ["O", 0.8814, 0.6672, 0.676], ["O", 0.229, 0.7181, 0.5584], ["O", 0.1094, 0.6379, 0.4586], ["O", 0.7501, 0.6609, 0.6002], ["Zr", 0.7327, 0.492, 0.8986], ["O", 0.5396, 0.0568, 0.6892], ["Ta", 0.1481, 0.973, 0.7486], ["Ta", 0.9556, 0.8001, 0.8], ["O", 0.5245, 0.9597, 0.8154], ["O", 0.9741, 0.6324, 0.5391], ["O", 0.6185, 0.1483, 0.9759], ["O", 0.0781, 0.9359, 0.8066], ["O", 0.8016, 0.6766, 0.9106], ["Zr", 0.1932, 0.454, 0.7296], ["O", 0.9091, 0.4684, 0.8779], ["O", 0.0497, 0.2893, 0.9382], ["O", 0.5191, 0.9994, 0.905], ["O", 0.2554, 0.9681, 0.5502], ["Zr", 0.5165, 0.3749, 0.6074], ["O", 0.77, 0.979, 0.9491], ["Zr", 0.4687, 0.4006, 0.926], ["Ta", 0.7043, 0.0034, 0.8159], ["Ta", 0.3617, 0.6446, 0.6401], ["Ta", 0.7353, 0.4827, 0.4794], ["O", 0.7272, 0.5076, 0.5362], ["O", 0.1007, 0.5971, 0.9778], ["O", 0.3185, 0.5285, 0.9354], ["O", 0.2297, 0.4875, 0.8255], ["O", 0.7014, 0.3096, 0.4723], ["O", 0.9769, 0.7814, 0.9507], ["Zr", 0.2479, 0.1938, 0.6612], ["Zr", 0.3791, 0.9427, 0.6891], ["Ta", 0.4226, 0.8577, 0.9158], ["O", 0.249, 0.7905, 0.9108], ["O", 0.6949, 0.5654, 0.8403], ["O", 0.9764, 0.8118, 0.8629], ["Zr", 0.932, 0.2353, 0.7723], ["O", 0.7733, 0.669, 0.4812], ["Ta", 0.438, 0.1116, 0.8531], ["O", 0.5802, 0.3754, 0.7959], ["O", 0.1974, 0.8709, 0.702], ["O", 0.4356, 0.7995, 0.7328], ["O", 0.3666, 0.2197, 0.815], ["O", 0.8373, 0.1848, 0.9014], ["O", 0.6617, 0.5672, 0.7372], ["O", 0.8677, 0.8895, 0.454], ["O", 0.6093, 0.5178, 0.9506], ["Zr", 0.3966, 0.4022, 0.8115], ["O", 0.8112, 0.0203, 0.6642], ["O", 0.4086, 0.9205, 0.4518], ["O", 0.054, 0.0371, 0.8926], ["Zr", 0.4029, 0.8141, 0.8029], ["O", 0.7937, 0.8429, 0.8039], ["O", 0.5397, 0.6576, 0.6682], ["O", 0.218, 0.8316, 0.4793], ["O", 0.8965, 0.4581, 0.4603], ["O", 0.9719, 0.6311, 0.8015], ["Zr", 0.848, 0.8502, 0.9107], ["O", 0.6984, 0.9837, 0.7521], ["Zr", 0.6649, 0.1286, 0.9122], ["O", 0.046, 0.8876, 0.6309], ["Zr", 0.5966, 0.1809, 0.5084], ["Ta", 0.9557, 0.0335, 0.6292], ["O", 0.0706, 0.378, 0.7698], ["O", 0.6604, 0.4327, 0.6416], ["O", 0.1726, 0.346, 0.6837], ["O", 0.0656, 0.1506, 0.6438], ["O", 0.3151, 0.9884, 0.8659], ["O", 0.2945, 0.9506, 0.7771], ["Zr", 0.1537, 0.8917, 0.8671], ["Zr", 0.9793, 0.5907, 0.9275], ["O", 0.1485, 0.095, 0.9773], ["O", 0.245, 0.131, 0.4662], ["O", 0.7854, 0.2156, 0.7274], ["O", 0.3343, 0.5664, 0.6905], ["O", 0.8497, 0.4747, 0.9542], ["O", 0.8472, 0.4024, 0.7921], ["Ta", 0.8079, 0.6729, 0.5442], ["O", 0.997, 0.0727, 0.4765], ["O", 0.3966, 0.2723, 0.6371], ["O", 0.5276, 0.7633, 0.9478], ["O", 0.5926, 0.5401, 0.4541], ["O", 0.4595, 0.6382, 0.793], ["O", 0.7462, 0.9614, 0.8713], ["O", 0.6443, 0.3277, 0.9056], ["O", 0.8322, 0.1167, 0.8066], ["Zr", 0.476, 0.6156, 0.7312], ["O", 0.0352, 0.8669, 0.5352], ["O", 0.0255, 0.2729, 0.8396], ["O", 0.5995, 0.1196, 0.4435], ["O", 0.1087, 0.6099, 0.7219], ["O", 0.4329, 0.2234, 0.8969], ["O", 0.2884, 0.0188, 0.6367], ["Ta", 0.7033, 0.0783, 0.7063], ["O", 0.616, 0.1428, 0.8468], ["Zr", 0.887, 0.9879, 0.5156], ["Zr", 0.2247, 0.8751, 0.6006], ["Ta", 0.1137, 0.731, 0.5174], ["O", 0.7886, 0.8383, 0.5405], ["O", 0.2386, 0.7552, 0.8295], ["Ta", 0.7005, 0.4885, 0.7897], ["O", 0.4358, 0.4842, 0.8677], ["O", 0.1075, 0.58, 0.8828], ["O", 0.4137, 0.5312, 0.601], ["O", 0.5613, 0.2941, 0.5565], ["O", 0.7359, 0.0876, 0.5226], ["O", 0.3709, 0.4472, 0.7522], ["O", 0.4456, 0.7563, 0.8682], ["Ta", 0.3129, 0.9989, 0.4936], ["Zr", 0.0367, 0.4724, 0.8289], ["O", 0.3884, 0.8189, 0.6344], ["Zr", 0.0498, 0.7333, 0.6848], ["Zr", 0.2925, 0.615, 0.8747], ["O", 0.0034, 0.8426, 0.742], ["O", 0.365, 0.9036, 0.9762], ["O", 0.4044, 0.3407, 0.979], ["O", 0.3895, 0.3565, 0.4501]]}, "structure_after_r2scan": {"lattice_angstrom": [[10.9, 0.0, 0.0], [0.0, 10.9, 0.0], [0.0, 0.0, 32.169]], "sites_fractional": [["Ga", 0.9744, 0.9978, 0.4264], ["Ga", 0.2823, 0.2504, 0.4272], ["Ga", 0.0146, 0.5207, 0.4268], ["Ga", 0.2228, 0.7472, 0.4286], ["Ga", 0.5051, 0.0006, 0.4151], ["Ga", 0.7049, 0.2292, 0.4189], ["Ga", 0.4741, 0.4716, 0.4206], ["Ga", 0.7797, 0.7598, 0.4315], ["P", 0.129, 0.3708, 0.3885], ["P", 0.3747, 0.1249, 0.3763], ["P", 0.1164, 0.8825, 0.3841], ["P", 0.3629, 0.6282, 0.3864], ["P", 0.6157, 0.375, 0.3757], ["P", 0.8652, 0.1297, 0.3826], ["P", 0.6339, 0.8605, 0.3839], ["P", 0.8814, 0.6306, 0.3821], ["Ga", 0.0004, 0.2532, 0.3418], ["Ga", 0.246, 0.9978, 0.3389], ["Ga", 0.0011, 0.7541, 0.339], ["Ga", 0.2459, 0.4978, 0.3417], ["Ga", 0.4974, 0.2473, 0.3354], ["Ga", 0.7483, 0.9959, 0.3399], ["Ga", 0.4976, 0.7461, 0.3415], ["Ga", 0.7529, 0.5029, 0.3395], ["P", 0.125, 0.125, 0.2965], ["P", 0.375, 0.375, 0.2965], ["P", 0.125, 0.625, 0.2965], ["P", 0.375, 0.875, 0.2965], ["P", 0.625, 0.125, 0.2965], ["P", 0.875, 0.375, 0.2965], ["P", 0.625, 0.625, 0.2965], ["P", 0.875, 0.875, 0.2965], ["Ga", 0.0, 0.0, 0.2541], ["Ga", 0.25, 0.25, 0.2541], ["Ga", 0.0, 0.5, 0.2541], ["Ga", 0.25, 0.75, 0.2541], ["Ga", 0.5, 0.0, 0.2541], ["Ga", 0.75, 0.25, 0.2541], ["Ga", 0.5, 0.5, 0.2541], ["Ga", 0.75, 0.75, 0.2541], ["P", 0.125, 0.375, 0.2118], ["P", 0.375, 0.125, 0.2118], ["P", 0.125, 0.875, 0.2118], ["P", 0.375, 0.625, 0.2118], ["P", 0.625, 0.375, 0.2118], ["P", 0.875, 0.125, 0.2118], ["P", 0.625, 0.875, 0.2118], ["P", 0.875, 0.625, 0.2118], ["Ga", 0.0, 0.25, 0.1694], ["Ga", 0.25, 0.0, 0.1694], ["Ga", 0.0, 0.75, 0.1694], ["Ga", 0.25, 0.5, 0.1694], ["Ga", 0.5, 0.25, 0.1694], ["Ga", 0.75, 0.0, 0.1694], ["Ga", 0.5, 0.75, 0.1694], ["Ga", 0.75, 0.5, 0.1694], ["P", 0.125, 0.125, 0.1271], ["P", 0.375, 0.375, 0.1271], ["P", 0.125, 0.625, 0.1271], ["P", 0.375, 0.875, 0.1271], ["P", 0.625, 0.125, 0.1271], ["P", 0.875, 0.375, 0.1271], ["P", 0.625, 0.625, 0.1271], ["P", 0.875, 0.875, 0.1271], ["Ga", 0.9972, 0.0019, 0.0836], ["Ga", 0.2518, 0.2514, 0.0847], ["Ga", 0.9994, 0.4964, 0.0812], ["Ga", 0.2539, 0.7447, 0.0852], ["Ga", 0.5026, 0.9976, 0.0875], ["Ga", 0.759, 0.2468, 0.0837], ["Ga", 0.5004, 0.5007, 0.0836], ["Ga", 0.7504, 0.7494, 0.0848], ["P", 0.1423, 0.3776, 0.0375], ["P", 0.3768, 0.117, 0.0468], ["P", 0.1267, 0.869, 0.0447], ["P", 0.379, 0.6297, 0.0376], ["P", 0.6271, 0.37, 0.043], ["P", 0.8899, 0.1348, 0.0366], ["P", 0.628, 0.8821, 0.0429], ["P", 0.8613, 0.623, 0.0391], ["Ga", 0.0639, 0.2273, 0.9927], ["Ga", 0.2501, 0.998, 0.0047], ["Ga", 0.0186, 0.7331, 0.0046], ["Ga", 0.2518, 0.5171, 0.9908], ["Ga", 0.5091, 0.2282, 0.0059], ["Ga", 0.7372, 0.0231, 0.0023], ["Ga", 0.48, 0.7891, 0.0015], ["Ga", 0.7279, 0.4929, 0.9946], ["O", 0.2699, 0.0853, 0.7127], ["O", 0.1899, 0.681, 0.6409], ["O", 0.0419, 0.1113, 0.7463], ["O", 0.4561, 0.0575, 0.515], ["Ta", 0.006, 0.2069, 0.8921], ["Zr", 0.7148, 0.5923, 0.656], ["O", 0.9208, 0.0573, 0.5757], ["O", 0.8809, 0.6592, 0.6755], ["O", 0.2258, 0.7149, 0.5597], ["O", 0.1089, 0.6352, 0.4589], ["O", 0.744, 0.6568, 0.6006], ["Zr", 0.7395, 0.4624, 0.9005], ["O", 0.5366, 0.048, 0.6915], ["Ta", 0.1453, 0.9691, 0.7477], ["Ta", 0.9563, 0.7956, 0.8005], ["O", 0.5263, 0.954, 0.813], ["O", 0.971, 0.6293, 0.5408], ["O", 0.6262, 0.1353, 0.9755], ["O", 0.0828, 0.928, 0.806], ["O", 0.8115, 0.6491, 0.9101], ["Zr", 0.1932, 0.45, 0.7307], ["O", 0.919, 0.4342, 0.8811], ["O", 0.0602, 0.2972, 0.9379], ["O", 0.5042, 0.0144, 0.9052], ["O", 0.2553, 0.9635, 0.5509], ["Zr", 0.5143, 0.3708, 0.6065], ["O", 0.7705, 0.961, 0.9496], ["Zr", 0.4657, 0.3961, 0.9229], ["Ta", 0.7066, 0.9937, 0.8158], ["Ta", 0.3622, 0.636, 0.642], ["Ta", 0.7331, 0.4807, 0.4786], ["O", 0.7233, 0.506, 0.5356], ["O", 0.1001, 0.5951, 0.9796], ["O", 0.3153, 0.5236, 0.9361], ["O", 0.2235, 0.4658, 0.8329], ["O", 0.6955, 0.3087, 0.472], ["O", 0.9733, 0.7711, 0.9499], ["Zr", 0.2473, 0.1876, 0.6605], ["Zr", 0.3767, 0.9359, 0.6913], ["Ta", 0.421, 0.861, 0.9155], ["O", 0.2484, 0.7942, 0.911], ["O", 0.6975, 0.5474, 0.845], ["O", 0.9726, 0.8211, 0.8634], ["Zr", 0.9298, 0.2317, 0.7737], ["O", 0.7766, 0.6664, 0.4812], ["Ta", 0.4399, 0.1048, 0.8464], ["O", 0.5705, 0.3697, 0.7987], ["O", 0.1897, 0.8678, 0.7007], ["O", 0.4286, 0.7874, 0.7313], ["O", 0.3783, 0.1921, 0.8016], ["O", 0.8474, 0.1697, 0.9039], ["O", 0.6599, 0.555, 0.7386], ["O", 0.8648, 0.8888, 0.4533], ["O", 0.6113, 0.5046, 0.9484], ["Zr", 0.389, 0.3763, 0.8181], ["O", 0.813, 0.0189, 0.6653], ["O", 0.399, 0.9181, 0.4489], ["O", 0.0804, 0.0542, 0.8894], ["Zr", 0.4027, 0.8083, 0.8035], ["O", 0.7926, 0.8319, 0.8048], ["O", 0.538, 0.6463, 0.6695], ["O", 0.219, 0.8266, 0.4806], ["O", 0.8923, 0.454, 0.4582], ["O", 0.9723, 0.6272, 0.8034], ["Zr", 0.8395, 0.8279, 0.9107], ["O", 0.7028, 0.9742, 0.7524], ["Zr", 0.6739, 0.1094, 0.9125], ["O", 0.0456, 0.8826, 0.6298], ["Zr", 0.5933, 0.1762, 0.5075], ["Ta", 0.9552, 0.0291, 0.6288], ["O", 0.0645, 0.3792, 0.7703], ["O", 0.6604, 0.4252, 0.6402], ["O", 0.1755, 0.3368, 0.6861], ["O", 0.0676, 0.1461, 0.6417], ["O", 0.3188, 0.9796, 0.8595], ["O", 0.2964, 0.9391, 0.7726], ["Zr", 0.1524, 0.8932, 0.8672], ["Zr", 0.9811, 0.5719, 0.9305], ["O", 0.1449, 0.0922, 0.9766], ["O", 0.2478, 0.1312, 0.4677], ["O", 0.7782, 0.2096, 0.7297], ["O", 0.3357, 0.5507, 0.6918], ["O", 0.8495, 0.4527, 0.9565], ["O", 0.8378, 0.3943, 0.7933], ["Ta", 0.8049, 0.6698, 0.5444], ["O", 0.9965, 0.0698, 0.4767], ["O", 0.3966, 0.2681, 0.6369], ["O", 0.5335, 0.7705, 0.9464], ["O", 0.5949, 0.5433, 0.4519], ["O", 0.4824, 0.6466, 0.7935], ["O", 0.7381, 0.9472, 0.8723], ["O", 0.6366, 0.3047, 0.9064], ["O", 0.8358, 0.1043, 0.8078], ["Zr", 0.4758, 0.606, 0.7328], ["O", 0.033, 0.8629, 0.5333], ["O", 0.023, 0.2649, 0.8366], ["O", 0.597, 0.1176, 0.4428], ["O", 0.108, 0.6058, 0.7221], ["O", 0.408, 0.2518, 0.8775], ["O", 0.2925, 0.0124, 0.6376], ["Ta", 0.7018, 0.0721, 0.7072], ["O", 0.6192, 0.1339, 0.8464], ["Zr", 0.885, 0.9843, 0.5151], ["Zr", 0.2264, 0.8703, 0.6012], ["Ta", 0.1116, 0.7254, 0.5179], ["O", 0.7851, 0.8351, 0.5401], ["O", 0.2384, 0.7449, 0.8297], ["Ta", 0.6918, 0.4817, 0.7923], ["O", 0.4342, 0.4928, 0.8668], ["O", 0.0977, 0.5851, 0.8832], ["O", 0.4109, 0.527, 0.601], ["O", 0.5538, 0.2911, 0.5551], ["O", 0.7359, 0.0877, 0.5214], ["O", 0.3604, 0.4525, 0.7607], ["O", 0.4441, 0.7564, 0.869], ["Ta", 0.3115, 0.9945, 0.4935], ["Zr", 0.0342, 0.4659, 0.8299], ["O", 0.3874, 0.8104, 0.6361], ["Zr", 0.0486, 0.7273, 0.6845], ["Zr", 0.2873, 0.6119, 0.876], ["O", 0.9996, 0.8379, 0.7424], ["O", 0.3642, 0.9012, 0.9757], ["O", 0.4061, 0.3123, 0.9714], ["O", 0.3915, 0.3562, 0.4498]]}, "definitions": "The barrier for holes is the channel's valence edge less the insulator's, and that for electrons is the insulator's conduction edge less the channel's. By our own rule, the glass's valence edge passes over one filled level for every 20 anions, which in oxides usually puts it 0.2 to 0.7 eV under the highest, and with nitrogen can put it further. Its conduction edge passes over up to as many empty levels that are spread over fewer than ten atoms.", "run_times": ["r²SCAN and HSE06 on the channel's crystal in our DFT code (8 atoms): 15 s on 16 vCPUs (AMD EPYC).", "melt, quench and vibrations of the glass with PET-MAD, 6 runs (96 atoms): 2,016 to 2,925 s each on 4 vCPUs (AMD EPYC).", "r²SCAN relaxation of the glass in our DFT code, 6 runs (96 atoms): 234 to 653 s each on 16 vCPUs (AMD EPYC, Intel Xeon).", "levels of the glass in our DFT code, once with HSE06 and twice with dielectric-dependent PBE0, 6 runs (96 atoms): 194 to 673 s each on 16 vCPUs (AMD EPYC, Intel Xeon).", "melt and quench of the insulator on the channel with PET-MAD, 10 runs (212 atoms): 837 to 1,239 s each on 16 vCPUs (AMD EPYC).", "r²SCAN relaxation of the stack in our DFT code, 10 runs (212 atoms): 173 to 340 s each on 16 vCPUs (AMD EPYC, Intel Xeon)."]}